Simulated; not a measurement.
{"formula": "TiNi5Al4", "space_group": "P4/mmm", "property": "plasma frequency and Fermi velocity", "method": {"name": "r²SCAN", "program": "The DFT code and BoltzTraP2 26.3.1", "known_error": "In our tests on 28 metals, its plasma frequencies missed the measured ones by 13% in the median and were mostly too high, most of all in the magnets Fe and FeSn, at 1.7 and 2.6 times the measured."}, "notes": ["BoltzTraP2 interpolated the bands from 3927 irreducible k-points. The sums over the Fermi surface are at 300 K, without spin–orbit coupling. The plasma frequency is Drude's, unscreened. All electrons are taken to have one mean free path λ, which isn't calculated. Correlations that make electrons heavier are left out.", "These are the figures of the magnetic order that is given, and can change much with that order.", "The remaining notes are on the crystal's structure and ground state.", "r²SCAN can give a metal moments that are too large, or that the real one lacks, and can choose the wrong order."], "caution": "The crystal's structure or ground state is in some doubt; see the notes after the results.", "structure": {"cell": {"a": 2.843, "c": 14.919}, "sites": [["Ti", "1a", 0, 0, 0], ["Ni", "1d", 0.5, 0.5, 0.5], ["Ni", "2h", 0.5, 0.5, 0.1136], ["Ni", "2h", 0.5, 0.5, 0.3069], ["Al", "2g", 0, 0, 0.2088], ["Al", "2g", 0, 0, 0.4034]], "relaxed_in": "r²SCAN", "starting_structure": "a calculated one from the Alexandria database"}, "values": {"plasma_frequency_eV": 5.7, "rms_fermi_velocity_1e5_m_per_s": 5.03, "resistivity_times_mean_free_path_1e-16_ohm_m2": 8.13, "lowest_plasma_frequency_eV": 4.93, "highest_plasma_frequency_eV": 6.05, "resistivity_times_mean_free_path_along_best_axis_1e-16_ohm_m2": 7.13, "resistivity_times_mean_free_path_along_worst_axis_1e-16_ohm_m2": 11.3}, "ground_state": {"method": "r²SCAN", "program": "dft", "energy_above_hull_meV_per_atom": 45, "magnetic_order": "antiferromagnetic", "kind_of_order_is_decided_in_this_method": false}, "notes_on_the_results": {"notes": ["The plasma frequency is 6.05 eV in the ab plane and 4.93 along c, with a root mean square of 5.70. On their own k-mesh, these sums have 0.59 states per eV and atom at the Fermi level.", "The resistivity times λ is 7.13 × 10⁻¹⁶ Ω m² in the ab plane and 11.3 along c, with a harmonic mean of 8.13.", "The remaining notes are on the crystal's structure and ground state.", "The magnetic order is undecided, since the lowest states are too close to rank with confidence."]}, "run_times": {"this_property": ["r²SCAN single point with band energies, 27 runs (20 atoms, 392 k-points, spin-polarised): from 30 s (bands at 126 k-points) to 86 s (bands at 320 k-points) on 16 vCPUs (AMD EPYC), summing to 27 min.", "BoltzTraP2, band interpolation and Boltzmann transport, 5 runs (20 atoms, 26 bands): from 8 s (49 irreducible k-points) to 35 s (1,575 irreducible k-points) on 4 vCPUs (AMD EPYC), summing to 77 s.", "BoltzTraP2, band interpolation and Boltzmann transport (20 atoms, 26 bands, 3,927 irreducible k-points): 86 s on 32 vCPUs (AMD EPYC).", "Together these used 8.0 vCPU-hours."]}}